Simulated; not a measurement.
{"formula": "Rb2SrThS4", "space_group": "P2/m", "property": "point defect", "of": {"defect": "Nb on Th's site"}, "method": {"name": "HSE06 supercell at one k-point, with the atoms held where r²SCAN+rVV10 left them after a search in PBEsol, and corrected for its size", "program": "VASP 6.6.1, with our DFT code for the band gap and the permittivities, and pydefect 0.10.1 for the correction"}, "notes": ["Charges from +1 to −3 were calculated, in a supercell of 48 atoms whose images lie 11.3 Å apart. There, at one mean-value k-point, away from Γ, VASP relaxed 24 defect structures with PBEsol, and then, with r²SCAN+rVV10, the best at each charge that the defect held. A relaxation stops, often at its first step in the second functional, once it is predicted to gain under 4 meV more in the first or 8 meV in the second, and that gain is counted. One that runs out of steps may have up to 50 meV left. The size correction (after Kumagai and Oba) uses a static permittivity of 7.2 to 12.3 by axis.", "Each charge's spin was chosen at a k-point that splits degenerate levels, and in PBEsol unless another came close there, so a higher one may be the true one. Only the nearest neighbours are listed, so longer bonds may be left out.", "The remaining notes are on the crystal's structure and ground state.", "The gap in r²SCAN+rVV10 is typically 20 to 30% too narrow, by our tests."], "caution": "Some of these results are doubtful; see the notes after them.", "values": {"host_band_gap_eV": 3.2, "stable_charges": [1, 0, -1], "transition_levels": [{"charges": "+1/0", "above_valence_band_eV": 1.44, "below_conduction_band_eV": 1.77}, {"charges": "0/-1", "above_valence_band_eV": 2.54, "below_conduction_band_eV": 0.67}]}, "structure": {"cell": {"a": 7.405, "b": 4.277, "c": 7.987, "beta": 107.87}, "sites": [["Rb", "1a", 0, 0, 0], ["Rb", "1e", 0.5, 0.5, 0], ["Sr", "1f", 0, 0.5, 0.5], ["Th", "1g", 0.5, 0, 0.5], ["S", "2m", 0.2556, 0, 0.701], ["S", "2n", 0.2831, 0.5, 0.3007]], "relaxed_in": "r²SCAN+rVV10", "starting_structure": "a calculated one from the Alexandria database"}, "ground_state": {"method": "r²SCAN+rVV10", "program": "our DFT code", "energy_above_hull_meV_per_atom": 1, "magnetic_order": "none"}, "notes_on_the_results": {"notes": ["VASP then ran HSE06 on five of the defect's structures and on the perfect cell, with the atoms held. Those are the states that were stable in r²SCAN or might become so, with any other spin that lay lowest in PBEsol but that neither of the two could hold, and the hybrid hasn't tested any other charge. The valence-band top is the perfect cell's highest level, moved by r²SCAN's step from its k-point to the true top, and the gap of 3.2 eV is HSE06's by our DFT code. These values leave out spin–orbit coupling, which hardly changes the ground state's gap.", "As the Fermi level rises through the gap, the defect's charge goes from +1 to 0, then −1. (+1/0) lies 1.44 eV above the valence-band top and 1.77 eV below the conduction-band bottom. (0/−1) lies 2.54 eV above the valence-band top and 0.67 eV below the conduction-band bottom.", "Counting from the valence-band top, the study from r²SCAN+rVV10's energies, in the same gap, has (+1/0) at 1.57 eV; (0/−1) at 2.57 eV.", "At a charge of +1, it has 6 S at 2.45 to 2.59 Å, where Th had 6 S at 2.76 to 2.85 Å. At a charge of 0, with one unpaired electron and 91% of the atoms' spin on one Nb, it has 6 S at 2.46 to 2.68 Å, where Th had 6 S at 2.76 to 2.85 Å. At a charge of −1, with two unpaired electrons and 95% of the atoms' spin on one Nb, it has 6 S at 2.60 to 2.78 Å, where Th had 6 S at 2.76 to 2.85 Å.", "In HSE06 some of the charge is in a band at a charge of −3, so that state is left out.", "Where Nb has a partly filled d or f shell, its levels are less sure, since its structures and spins come from semilocal functionals, and a hybrid too can misplace such a shell. Much of the conduction-band bottom lies on Th, whose 5f levels r²SCAN+rVV10 misplaces, so the defect's levels are less sure than usual.", "HSE06 often makes so wide a gap too narrow, by a few tenths of an eV or, in the widest, by over 2 eV, so levels may lie further from one edge or both than is given, and one just inside the true gap may be missed."], "on_the_method": {"known_error": "Twenty donors' levels were 0.13 eV from measured ones on average, but the eight deeper than 0.1 eV were 0.3 off and the worst 1.2."}}, "run_times": {"this_property": ["Our DFT code, r²SCAN single point, 2 runs (8 atoms): 8 s (36 k-points) and 12 s (168 k-points) on 4 vCPUs.", "Our DFT code, r²SCAN single point with band energies, 3 runs (8 atoms): from 12 s (36 k-points, bands at 30 k-points) to 15 s (36 k-points, bands at 108 k-points) on 4 vCPUs, summing to 40 s.", "Our DFT code, HSE06 single point with band energies (8 atoms, 48 k-points, bands at 4 k-points): 67 s on 16 vCPUs (Intel Xeon).", "Our DFT code, r²SCAN DFPT Γ-point phonons, permittivity and Born charges with their ground state (8 atoms, 60 k-points, further k-points of its own for the field's response): 36 s on 16 vCPUs (Intel Xeon).", "pydefect, finite-size charge corrections, 31 runs: 2 to 4 s each on 4 vCPUs (AMD EPYC), summing to 72 s.", "Its runs, timed or not, include those on the perfect crystal, and the semilocal search for the defect's structures."]}}